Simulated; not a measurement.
{"formula": "Ca4InSnN2", "space_group": "Amm2", "property": "plasma frequency and Fermi velocity", "method": {"name": "r²SCAN", "program": "The DFT code and BoltzTraP2 26.3.1", "known_error": "In our tests on 28 metals, its plasma frequencies missed the measured ones by 13% in the median and were mostly too high, most of all in the magnets Fe and FeSn, at 1.7 and 2.6 times the measured."}, "notes": ["BoltzTraP2 interpolated the bands from 600 irreducible k-points. The sums over the Fermi surface are at 300 K, without spin–orbit coupling. The plasma frequency is Drude's, unscreened. All electrons are taken to have one mean free path λ, which isn't calculated. Correlations that make electrons heavier are left out."], "caution": "Some of these results are doubtful; see the notes after them.", "structure": {"cell": {"a": 4.929, "b": 3.512, "c": 20.083}, "sites": [["Ca", "2a", 0, 0, 0], ["Ca", "2a", 0, 0, 0.161], ["Ca", "2b", 0.5, 0, 0.4016], ["Ca", "2b", 0.5, 0, 0.5625], ["In", "2a", 0, 0, 0.8234], ["Sn", "2b", 0.5, 0, 0.7413], ["N", "2a", 0, 0, 0.5822], ["N", "2b", 0.5, 0, 0.98]], "relaxed_in": "r²SCAN", "starting_structure": "a calculated one from the Open Quantum Materials Database"}, "values": {"plasma_frequency_eV": 3.21, "rms_fermi_velocity_1e5_m_per_s": 6.43, "resistivity_times_mean_free_path_1e-16_ohm_m2": 34.8, "lowest_plasma_frequency_eV": 0.29, "highest_plasma_frequency_eV": 5.13, "resistivity_times_mean_free_path_along_best_axis_1e-16_ohm_m2": 14.9, "resistivity_times_mean_free_path_along_worst_axis_1e-16_ohm_m2": null}, "ground_state": {"method": "r²SCAN", "program": "dft", "energy_above_hull_meV_per_atom": 11, "magnetic_order": "none"}, "notes_on_the_results": {"notes": ["The plasma frequency is 5.13 eV along b, 2.11 along a and 0.29 along c, with a root mean square of 3.21. On their own k-mesh, these sums have 0.21 states per eV and atom at the Fermi level.", "The resistivity times λ is 14.9 × 10⁻¹⁶ Ω m² along b, 54.2 along a and 1800 along c, with a harmonic mean of 34.8. A product of over 999 isn't given as a value, since it is only rough, and the k-mesh's noise can make it far too low."]}, "run_times": {"this_property": ["r²SCAN single point with band energies (8 atoms, 336 k-points, bands at 96 k-points): 43 s on 4 vCPUs (AMD EPYC).", "r²SCAN single point with band energies, 4 runs (8 atoms, 336 k-points): from 15 s (bands at 239 k-points) to 24 s (bands at 600 k-points) on 16 vCPUs (AMD EPYC), summing to 74 s.", "BoltzTraP2, band interpolation and Boltzmann transport, 3 runs (8 atoms, 3 bands): from 3 s (96 irreducible k-points) to 5 s (600 irreducible k-points) on 4 vCPUs (AMD EPYC), summing to 11 s.", "Together these used 23 vCPU-minutes."]}}